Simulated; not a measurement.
{"formula": "B6As", "space_group": "R-3m", "property": "point defect", "of": {"defect": "B vacancy", "site": ["B", "18h", 0.1033, 0.8967, 0.3816]}, "method": {"name": "r²SCAN supercell at one k-point, searched from several starting structures in PBEsol, corrected for its size, and set against HSE06's band edges", "program": "VASP 6.6.1, with our DFT code for the band edges and the permittivity, and pydefect 0.10.1 for the correction", "known_error": "This sort of defect wasn't checked systematically, but donors' levels deeper than 0.1 eV were 0.4 eV from measured ones on average, and anion vacancies' 0.6 eV; formation energies were 0.5 eV off for Schottky and Frenkel pairs, nearly all in halides, and a like calculation of neutral oxygen vacancies was 0.8 eV off."}, "notes": ["The remaining notes are on the crystal's structure and ground state.", "The gap in r²SCAN is typically 20 to 30% too narrow, by our tests."], "caution": "Some of these results are doubtful; see the notes after them.", "structure": {"cell": {"a": 6.132, "c": 11.896}, "sites": [["B", "18h", 0.1033, 0.8967, 0.3816], ["B", "18h", 0.1503, 0.8497, 0.5279], ["As", "6c", 0, 0, 0.1004]], "relaxed_in": "r²SCAN", "starting_structure": "a calculated one from the Materials Project"}, "values": {"host_band_gap_eV": 3.4, "stable_charges": [2, 1, 0, -1, -2], "further_charges_may_be_stable": true, "transition_levels": [{"charges": "+2/+1", "above_valence_band_eV": 0.22, "below_conduction_band_eV": 3.18}, {"charges": "+1/0", "above_valence_band_eV": 1.33, "below_conduction_band_eV": 2.07}, {"charges": "0/-1", "above_valence_band_eV": 2.05, "below_conduction_band_eV": 1.35}, {"charges": "-1/-2", "above_valence_band_eV": 2.89, "below_conduction_band_eV": 0.51}], "formation_energy_with_fermi_level_at_valence_band_top_eV": {"+3": 3.62, "+2": 3.21, "+1": 3.42, "0": 4.75, "-1": 6.8, "-2": 9.7}, "formation_energy_with_fermi_level_in_mid_gap_eV": 4.75, "growth_for_these_energies": {"favours_the_defect": "most", "chemical_potentials_from_elements_at_0_K_eV": {"B": -0.24}, "in_equilibrium_with": ["elemental As"]}, "opposite_growth": {"chemical_potentials_from_elements_at_0_K_eV": {"B": 0.0}, "in_equilibrium_with": ["elemental B"], "adds_to_formation_energy_eV": 0.24}, "unpaired_electrons": {"+2": 1, "+1": 0, "0": 1, "-1": 0, "-2": 1}, "capture_of_a_carrier": {"charge_before": -1, "captures": "hole", "zero_phonon_line_eV": 2.05, "relaxation_energy_eV": 0.27, "mean_phonon_energy_meV": 60, "huang_rhys_factor": 4.5, "classical_barrier_to_nonradiative_capture_eV": 2.97, "emission_peak_if_radiative_eV": 1.78, "emission_width_at_300_K_eV": 0.33}}, "ground_state": {"method": "r²SCAN", "program": "our DFT code", "energy_above_hull_meV_per_atom": 0, "magnetic_order": "none"}, "notes_on_the_results": {"notes": ["Charges from +3 to −3 were calculated, in a supercell of 112 atoms whose images lie 10.6 Å apart. There, at one mean-value k-point, away from Γ, VASP relaxed 18 defect structures with PBEsol, and then, with r²SCAN, the best at each charge that the defect held. A relaxation stops, often at its first step in the second functional, once it is predicted to gain under 4 meV more in the first or 8 meV in the second, and that gain is counted. One that runs out of steps may have up to 50 meV left. The size correction (after Kumagai and Oba) uses a static permittivity of 7.5 to 8.2 by axis. Of two sites it is on the one that is lowest at a charge of +1, by 0.55 eV in PBEsol. Its other charges were started only there, and on another site its levels may differ.", "Aligned by the mean electrostatic potential, HSE06's valence-band top lies 0.34 eV below r²SCAN's, and its conduction-band bottom 0.18 eV above r²SCAN's, whose gap is 2.88 eV with the supercell's settings. Unless it is said below, a deep level stays put while those edges move, so its depth changes by that edge's shift.", "At a charge of +1, its 6 nearest B (at first 1.77 to 1.90 Å away) move by up to 0.4 Å outwards and 0.2 Å inwards. At a charge of 0, with one unpaired electron and 67% of the atoms' spin on four B, its 6 nearest B (at first 1.77 to 1.90 Å away) move by up to 0.3 Å outwards and 0.1 Å inwards. At a charge of +2, with one unpaired electron and 61% of the atoms' spin on four B, its 6 nearest B (at first 1.77 to 1.90 Å away) move by up to 0.3 Å outwards and 0.1 Å inwards. At a charge of −1, its 6 nearest B (at first 1.77 to 1.90 Å away) move by up to 0.2 Å outwards and 0.3 Å inwards. At a charge of −2, with one unpaired electron and 62% of the atoms' spin on one B, its 6 nearest B (at first 1.77 to 1.90 Å away) move by up to 0.2 Å outwards and 0.1 Å inwards.", "At a charge of −1 the defect can capture a hole from the valence-band top, which frees 2.05 eV. The atoms then move, by 1.8 amu^½ Å in mass-weighted distance, and give 0.27 eV to phonons, so the emission peaks at 1.78 eV. By the forces that set off that motion, the phonons' mean energy is 60 meV, and so the Huang–Rhys factor is 4.5. That makes the band 0.30 eV wide at half its height in the cold, and 0.33 eV at 300 K. The two states' parabolas cross 3.0 eV up, which is the classical barrier to capture without light. Any error in HSE06's gap passes into these energies. Stiff modes rule the phonons' mean energy, so the Huang–Rhys factor is a lower bound. In our tests in GaN, this method's emission peaks were 0.15 to 0.9 eV too low.", "That near the valence-band top, and at so high a charge, (+2/+1) may not lie in the gap at all, given the error of the correction for the cell's size.", "A separate search, for the crystal's doping limits, found this defect lower, with a formation energy at the valence-band top of 6.48 eV at a charge of −1, 9.22 eV at −2 and 12.76 eV at −3, though perhaps on another site. So a stable charge or a level may be missing or wrong here.", "These numbers aren't settled, and are only for information. With the Fermi level at the valence-band top, the formation energy came out at 14.66 eV at a charge of −3.", "At a charge of +3, where it isn't stable, the last carriers may be the band's own, which only so small a cell holds near the defect. The size correction reaches 1.8 eV, so the energy at a charge of +3 is less sure. The level (+2/+1) lies inside r²SCAN's own valence band, and would leave the gap if it moved with that edge to HSE06's. HSE06 often makes so wide a gap too narrow, by a few tenths of an eV or, in the widest, by over 2 eV, so levels may lie further from one edge or both than is given, and one just inside the true gap may be missed. The edges' error also passes into the formation energies of charged states, and of those with a shallow or localised carrier."]}, "run_times": {"this_property": ["Our DFT code, r²SCAN single point (14 atoms, 80 k-points): 4 s on 4 vCPUs (AMD EPYC 9R14).", "Our DFT code, HSE06 single point with band energies (14 atoms, 80 k-points, bands at 5 k-points): 41 s on 16 vCPUs (AMD EPYC).", "Our DFT code, r²SCAN single point with band energies (14 atoms, 175 k-points, bands at 4 k-points): 8 s on 4 vCPUs (AMD EPYC).", "Our DFT code, r²SCAN DFPT Γ-point phonons, permittivity and Born charges with their ground state (14 atoms, 5×5×5 k-mesh, further k-points of its own for the field's response): 18 s on 16 vCPUs (AMD EPYC).", "pydefect, finite-size charge corrections, 22 runs: 2 to 3 s each on 4 vCPUs, summing to 52 s.", "Its runs, timed or not, include those on the perfect crystal, and any on an element, but not those behind its hull of competing phases."]}}